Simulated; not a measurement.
{"material": "amorphous SiO₂/largely crystalline HfO₂ with an oxide layer of 75% Ta and 25% Al", "family": "dipole layers between amorphous silica and largely crystalline hafnia", "design": {"dopant": "Al", "codopant": "Ta", "share": 75}, "added_cations_1e14_per_cm2": {"Al": 1.81, "Ta": 5.44}, "method": "Learned potentials made this structure. NEP89 quenched the two films, and PET-MAD relaxed them, and then, with every mass set to 25 u, melted the middle of the stack at 5000 K, held it at 3200 K for 4.5 ps, cooled it to 1400 K in 9 ps and then to 100 K, and relaxed it. r²SCAN at 500 eV (PAW, Γ point, dipole correction) then relaxed it for up to 12 steps, towards 0.12 eV/Å. Atoms tagged 0 stayed where the potentials put them, and those tagged 2 moved as one body. The undoped stacks' and crystalline oxides' values were calculated beforehand in the DFT code, with the same PAW files. A threshold shift is the vacuum step of a blank, which is the same stack with a layer of HfO₂, less this stack's.", "check_against_measurements": "This method missed its check: for six elements, differences between mean shifts were 0.32 V off, where 0.25 was allowed and predicting no change gives 0.44. That supports a large change's direction, and not its size. The other quantities are unchecked. Measured with Al alone, in other stacks: +40 mV for each 10¹⁴/cm² (Suarez-Segovia et al., IEEE Electron Device Letters), and +0.12 V for 0.56 nm of its oxide (Zheng et al., IEEE Transactions on Electron Devices, 2022).", "limits": "There is no silicon channel, gate metal or fixed charge, and the layer was put at the interface by hand. The potentials have no explicit long-range electrostatics. PET-MAD's energies favour large dipoles more than r²SCAN's do, so it probably exaggerates differences between layers. The slab's free faces can set its gap. The melt's height is fixed by an assumed volume for each oxide, which the added thickness mostly repeats.", "note": "This is one small glass. Its step scatters from glass to glass by 0.6 to 1.2 V, depending on the layer, so only the mean of many is a prediction. A state's shares are as the DFT code divides it among the atoms, and another division would give other shares.", "zero_of_the_shifts": "The blank only adds HfO₂ to HfO₂, which should shift nothing, yet its vacuum step lies 0.26 ± 0.05 V from that of the stack with no layer, for an unknown cause. So the zero of these shifts is unsure by about that much, and those from the blank were mostly more negative than the measured ones.", "threshold_shift_of_all_cells_V": {"mean": 0.017, "standard_error": 0.079, "cells": 126, "mean_from_the_stack_with_no_layer": 0.278}, "r2SCAN": {"vacuum_step_hafnia_less_silica_eV": -1.313, "slab_gap_eV": 3.751, "highest_filled_state_shares": {"O": 0.96, "Si": 0.0, "Hf": 0.04, "Ta": 0.0, "Al": 0.0}, "lowest_empty_state_shares": {"O": 0.35, "Si": 0.01, "Hf": 0.07, "Ta": 0.57, "Al": 0.0}, "threshold_shift_V": 0.211, "largest_force_left_eV_per_angstrom": 0.199, "dopants": {"Al": {"effective_coordination_number": 3.95, "oxygen_bond_angstrom": 1.778, "share_of_its_oxygens_on_Si": 0.5, "share_of_its_oxygens_on_Hf": 0.62}, "Ta": {"effective_coordination_number": 5.37, "oxygen_bond_angstrom": 1.965, "share_of_its_oxygens_on_Si": 0.24, "share_of_its_oxygens_on_Hf": 0.66}}, "Si_O_Si_bridges": 39, "oxygens_on_one_Si": 18, "O_O_bonds": 0}, "structure_from_the_learned_potentials": {"cell_angstrom": [10.5, 10.5, 29.0], "elements": "O Si O Si O O Si Si O Si O Si O O O O Si O O O O Si Si O O O Si O O O O O Si O O O O Si O O O O Si O O Si Si Si O O O Si O O Si O O O O O O Si Si O O O O O Si Si Si Si O O O O O Hf O Hf O Hf O O O O Hf O O O Hf O O O Hf Hf O O O O O Hf O O O Hf O O O O O Hf Hf Hf Hf Hf Hf O O Hf O O O O Hf Hf O Hf O O Hf O Hf O O O O Hf Hf Hf O O O O O Ta O O O O O O O Ta O O O O O Ta O O Ta O Al Al Ta O Ta O", "tags": "11000111100000111010100001100110101010001001010000001100100111111111110012121112111122121221121111122122122212211212212221221212222211112212121111111111111111111111111111", "positions_angstrom": [[3.227, 0.302, 9.902], [0.06, 0.414, 10.725], [5.775, 4.204, 5.356], [0.482, 7.724, 6.0], [7.397, 4.171, 7.366], [2.85, 3.567, 9.722], [6.413, 9.09, 11.293], [0.512, 8.846, 14.618], [5.376, 0.09, 14.566], [7.151, 4.893, 5.919], [1.87, 5.605, 8.235], [2.647, 4.184, 8.245], [4.549, 8.046, 6.257], [10.038, 4.964, 7.231], [6.75, 2.668, 9.426], [6.156, 5.214, 10.324], [6.275, 6.69, 9.667], [0.224, 9.252, 5.455], [7.682, 7.499, 9.343], [6.677, 8.81, 7.37], [7.487, 8.767, 12.52], [1.114, 0.074, 5.908], [10.056, 5.0, 5.6], [2.691, 8.866, 8.161], [0.391, 0.531, 7.276], [2.631, 6.437, 12.946], [3.016, 5.023, 13.672], [0.072, 7.45, 7.575], [1.223, 1.496, 5.126], [10.252, 5.875, 9.745], [8.426, 4.201, 10.631], [8.544, 4.627, 5.095], [2.435, 9.383, 9.721], [0.797, 4.043, 5.119], [9.3, 1.174, 16.458], [3.434, 2.932, 5.411], [6.984, 9.885, 9.969], [5.918, 7.465, 6.888], [4.088, 4.281, 7.51], [10.306, 6.548, 5.117], [5.659, 10.358, 11.924], [8.363, 1.619, 7.461], [0.286, 5.98, 8.256], [0.135, 4.123, 11.724], [2.669, 10.062, 5.961], [6.894, 3.778, 10.592], [9.507, 0.617, 8.083], [7.537, 9.067, 8.716], [5.611, 6.534, 8.181], [2.092, 7.518, 5.948], [8.942, 9.605, 8.188], [4.738, 3.371, 6.313], [1.105, 1.427, 11.423], [9.797, 1.229, 9.545], [7.131, 2.637, 7.851], [1.788, 3.089, 7.373], [9.256, 6.342, 12.071], [5.706, 2.26, 7.084], [6.842, 6.506, 5.951], [5.103, 7.921, 15.658], [2.801, 8.364, 10.989], [0.568, 3.857, 13.246], [4.496, 9.187, 14.869], [5.634, 7.756, 10.774], [4.498, 4.703, 13.155], [1.32, 8.662, 13.219], [2.598, 2.933, 19.017], [0.854, 9.694, 9.972], [2.693, 8.024, 12.597], [9.632, 5.167, 11.042], [1.808, 2.898, 5.735], [3.081, 8.616, 6.595], [4.742, 7.978, 18.509], [1.994, 9.217, 23.901], [1.218, 4.898, 17.539], [5.494, 9.215, 23.897], [3.447, 0.468, 18.146], [0.081, 5.76, 16.058], [8.573, 6.236, 15.453], [3.744, 2.818, 23.463], [1.954, 5.378, 20.198], [3.521, 6.62, 19.656], [2.005, 7.945, 19.455], [2.079, 0.299, 20.323], [3.747, 4.287, 22.072], [7.246, 4.286, 22.081], [3.021, 3.955, 17.089], [2.002, 6.774, 23.845], [9.979, 2.921, 19.209], [0.243, 4.29, 22.084], [7.243, 2.813, 23.467], [7.314, 2.855, 16.415], [6.247, 10.369, 17.133], [8.993, 6.773, 23.852], [7.317, 6.442, 19.628], [0.159, 4.77, 19.296], [2.179, 3.743, 13.074], [7.93, 3.802, 14.02], [0.687, 10.424, 18.051], [1.997, 3.966, 23.893], [7.248, 1.561, 21.881], [2.842, 1.972, 10.861], [3.752, 6.815, 21.886], [0.236, 1.564, 21.886], [4.597, 2.734, 17.183], [5.496, 5.404, 22.369], [0.241, 9.536, 22.087], [7.247, 6.814, 21.89], [5.488, 5.815, 20.258], [3.742, 9.535, 22.08], [8.992, 3.964, 23.901], [9.433, 1.191, 18.492], [8.378, 7.054, 13.614], [3.745, 8.066, 23.473], [0.785, 9.42, 19.805], [0.244, 8.069, 23.48], [8.994, 5.405, 22.376], [9.455, 3.918, 16.197], [5.495, 1.521, 23.833], [7.244, 8.066, 23.477], [3.743, 1.56, 21.881], [9.014, 5.502, 20.323], [7.246, 9.533, 22.082], [5.495, 6.771, 23.846], [5.791, 1.571, 16.265], [0.242, 2.817, 23.471], [6.675, 6.21, 13.259], [5.495, 0.149, 22.364], [0.246, 6.816, 21.895], [8.992, 9.216, 23.905], [1.992, 0.152, 22.37], [5.491, 3.963, 23.893], [5.982, 9.514, 18.84], [3.927, 5.704, 17.81], [9.473, 10.36, 20.036], [7.45, 8.379, 19.451], [1.992, 1.525, 23.837], [8.992, 0.153, 22.37], [6.987, 2.853, 20.065], [1.997, 5.406, 22.371], [7.513, 1.374, 18.963], [8.99, 1.522, 23.844], [3.34, 9.852, 15.791], [6.795, 6.472, 17.621], [9.524, 10.432, 11.806], [3.596, 1.562, 19.709], [0.68, 7.613, 15.636], [6.374, 3.024, 11.96], [7.836, 1.035, 13.88], [0.284, 5.14, 14.173], [6.039, 5.103, 15.777], [7.334, 4.272, 18.685], [9.391, 8.89, 14.183], [6.184, 4.553, 13.989], [5.527, 2.619, 14.493], [0.847, 10.251, 15.314], [10.415, 2.54, 13.954], [5.118, 2.766, 19.969], [2.894, 4.95, 15.295], [8.89, 2.38, 15.071], [2.037, 2.174, 16.34], [5.206, 0.172, 20.234], [7.762, 4.838, 16.872], [3.962, 1.761, 12.466], [5.146, 6.854, 17.059], [8.569, 10.096, 13.143], [2.046, 0.397, 16.692], [9.367, 5.765, 17.859], [5.665, 1.418, 12.991], [3.934, 8.698, 13.416]]}, "structure_after_r2SCAN": {"cell_angstrom": [10.5, 10.5, 29.0], "elements": "O Si O Si O O Si Si O Si O Si O O O O Si O O O O Si Si O O O Si O O O O O Si O O O O Si O O O O Si O O Si Si Si O O O Si O O Si O O O O O O Si Si O O O O O Si Si Si Si O O O O O Hf O Hf O Hf O O O O Hf O O O Hf O O O Hf Hf O O O O O Hf O O O Hf O O O O O Hf Hf Hf Hf Hf Hf O O Hf O O O O Hf Hf O Hf O O Hf O Hf O O O O Hf Hf Hf O O O O O Ta O O O O O O O Ta O O O O O Ta O O Ta O Al Al Ta O Ta O", "tags": "11000111100000111010100001100110101010001001010000001100100111111111110012121112111122121221121111122122122212211212212221221212222211112212121111111111111111111111111111", "positions_angstrom": [[3.227, 0.373, 9.874], [0.078, 0.468, 10.696], [5.775, 4.204, 5.356], [0.482, 7.724, 6.0], [7.397, 4.171, 7.366], [2.867, 3.603, 9.726], [6.392, 9.178, 11.271], [0.603, 9.036, 14.492], [5.272, 0.247, 14.563], [7.151, 4.893, 5.919], [1.87, 5.605, 8.235], [2.647, 4.184, 8.245], [4.549, 8.046, 6.257], [10.038, 4.964, 7.231], [6.788, 2.701, 9.428], [6.178, 5.246, 10.32], [6.262, 6.725, 9.672], [0.224, 9.252, 5.455], [7.679, 7.516, 9.357], [6.677, 8.81, 7.37], [7.487, 8.892, 12.487], [1.114, 0.074, 5.908], [10.056, 5.0, 5.6], [2.691, 8.866, 8.161], [0.391, 0.531, 7.276], [2.708, 6.493, 12.803], [3.162, 5.078, 13.471], [0.072, 7.45, 7.575], [1.223, 1.496, 5.126], [10.209, 5.923, 9.723], [8.44, 4.24, 10.721], [8.544, 4.627, 5.095], [2.449, 9.445, 9.684], [0.797, 4.043, 5.119], [9.44, 1.315, 16.285], [3.434, 2.932, 5.411], [6.962, 9.929, 9.929], [5.918, 7.465, 6.888], [4.088, 4.281, 7.51], [10.306, 6.548, 5.117], [5.674, 10.464, 11.907], [8.363, 1.619, 7.461], [0.286, 5.98, 8.256], [0.226, 4.218, 11.667], [2.669, 10.062, 5.961], [6.916, 3.816, 10.585], [9.507, 0.617, 8.083], [7.537, 9.067, 8.716], [5.611, 6.534, 8.181], [2.092, 7.518, 5.948], [8.942, 9.605, 8.188], [4.738, 3.371, 6.313], [1.109, 1.486, 11.406], [9.815, 1.275, 9.516], [7.131, 2.637, 7.851], [1.788, 3.089, 7.373], [9.325, 6.412, 12.08], [5.706, 2.26, 7.084], [6.842, 6.506, 5.951], [5.395, 8.067, 15.426], [2.862, 8.409, 10.9], [0.694, 3.914, 13.167], [4.55, 9.247, 14.756], [5.637, 7.818, 10.77], [4.618, 4.764, 12.863], [1.38, 8.741, 13.093], [2.691, 3.199, 18.872], [0.872, 9.744, 9.96], [2.748, 8.084, 12.494], [9.657, 5.223, 11.046], [1.808, 2.898, 5.735], [3.081, 8.616, 6.595], [5.049, 8.263, 18.257], [2.339, 9.61, 23.65], [1.436, 5.048, 17.309], [5.839, 9.608, 23.646], [3.871, 0.735, 17.754], [0.215, 5.952, 15.92], [8.72, 6.372, 15.283], [4.09, 3.211, 23.212], [2.262, 5.735, 19.937], [3.835, 6.968, 19.44], [2.352, 8.331, 19.246], [2.493, 0.645, 20.034], [4.092, 4.68, 21.821], [7.591, 4.679, 21.83], [3.253, 4.206, 16.94], [2.348, 7.167, 23.595], [10.092, 3.204, 19.055], [0.589, 4.683, 21.834], [7.588, 3.206, 23.217], [7.359, 2.997, 16.288], [6.617, 10.622, 16.886], [9.338, 7.166, 23.602], [7.654, 6.764, 19.363], [0.452, 4.99, 19.129], [2.299, 3.777, 12.94], [7.944, 3.949, 13.894], [0.986, 10.795, 17.838], [2.343, 4.359, 23.642], [7.593, 1.954, 21.631], [2.852, 2.023, 10.875], [4.097, 7.209, 21.636], [0.581, 1.957, 21.636], [4.838, 3.004, 17.519], [5.842, 5.798, 22.118], [0.587, 9.929, 21.836], [7.592, 7.207, 21.64], [5.82, 6.2, 20.014], [4.088, 9.928, 21.83], [9.337, 4.358, 23.65], [9.639, 1.458, 18.305], [8.398, 7.226, 13.526], [4.09, 8.46, 23.223], [1.149, 9.799, 19.607], [0.589, 8.462, 23.23], [9.339, 5.799, 22.126], [9.54, 4.056, 16.05], [5.84, 1.915, 23.582], [7.589, 8.459, 23.226], [4.088, 1.954, 21.63], [9.36, 5.848, 20.09], [7.591, 9.926, 21.832], [5.84, 7.164, 23.596], [5.746, 1.751, 16.279], [0.588, 3.211, 23.22], [6.709, 6.349, 13.199], [5.84, 0.542, 22.113], [0.591, 7.209, 21.644], [9.337, 9.61, 23.654], [2.338, 0.546, 22.119], [5.836, 4.357, 23.643], [6.287, 9.804, 18.604], [4.148, 5.969, 17.607], [9.784, 10.693, 19.839], [7.786, 8.699, 19.16], [2.337, 1.919, 23.587], [9.337, 0.546, 22.12], [7.319, 3.16, 19.885], [2.342, 5.799, 22.12], [7.73, 1.636, 18.781], [9.335, 1.916, 23.593], [3.344, 9.635, 15.754], [7.07, 6.733, 17.382], [9.509, 10.496, 11.745], [3.995, 1.975, 19.338], [0.776, 7.818, 15.533], [6.376, 3.048, 11.932], [7.815, 1.154, 13.812], [0.534, 5.191, 14.124], [6.12, 5.256, 15.692], [7.571, 4.588, 18.511], [9.467, 9.06, 14.113], [6.213, 4.683, 13.892], [5.504, 2.768, 14.497], [1.024, 10.476, 15.088], [10.451, 2.636, 13.845], [5.449, 3.159, 19.928], [3.227, 5.04, 15.094], [8.915, 2.508, 14.957], [2.553, 2.332, 16.019], [5.509, 0.508, 19.958], [7.902, 5.004, 16.686], [3.946, 1.79, 12.487], [5.408, 7.061, 16.861], [8.575, 10.225, 13.101], [2.305, 0.567, 16.444], [9.597, 5.956, 17.677], [5.656, 1.514, 12.996], [3.996, 8.761, 13.302]]}, "run_times": ["melt and quench of 2 cells with the learned potential PET-MAD, 64 runs (170 atoms): 2,696 to 5,265 s each on 4 vCPUs (AMD EPYC, Intel Xeon).", "r²SCAN relaxation, 128 runs (170 atoms): 122 to 1,030 s each on 16 vCPUs (AMD EPYC, Intel Xeon).", "HSE06 single point, 4 runs (170 atoms): 577 to 1,175 s each on 16 vCPUs (Intel Xeon)."]}